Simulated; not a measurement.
{"material": "amorphous SiO₂/largely crystalline HfO₂ with an oxide layer of 75% Ge and 25% Pm", "family": "dipole layers between amorphous silica and largely crystalline hafnia", "design": {"dopant": "Ge", "codopant": "Pm", "share": 25}, "added_cations_1e14_per_cm2": {"Ge": 5.44, "Pm": 1.81}, "method": "Learned potentials made this structure. NEP89 quenched the two films, and PET-MAD relaxed them, and then, with every mass set to 25 u, melted the middle of the stack at 5000 K, held it at 3200 K for 4.5 ps, cooled it to 1400 K in 9 ps and then to 100 K, and relaxed it. r²SCAN in our DFT code at 500 eV (PAW, Γ point, dipole correction) then relaxed it for up to 12 steps, towards 0.12 eV/Å. Atoms tagged 0 stayed where the potentials put them, and those tagged 2 moved as one body. The undoped stacks' and crystalline oxides' values were calculated beforehand in our DFT code, with the same PAW files. A threshold shift is the vacuum step of a blank, which is the same stack with a layer of HfO₂, less this stack's. The learned potential is poor for open 4f shells, so it melted La in place of Pm, and only the DFT relaxation tells the two apart. There Pm is trivalent, with its 4f electrons held in the core, so their levels are left out of the gap.", "check_against_measurements": "This method missed its check: for six elements, differences between mean shifts were 0.32 V off, where 0.25 was allowed and predicting no change gives 0.44. That supports a large change's direction, and not its size. The other quantities are unchecked. No measured shift was compared for Ge. No measured shift was compared for Pm.", "limits": "There is no silicon channel, gate metal or fixed charge, and the layer was put at the interface by hand. The potentials have no explicit long-range electrostatics. PET-MAD's energies favour large dipoles more than r²SCAN's do, so it probably exaggerates differences between layers. The slab's free faces can set its gap. The melt's height is fixed by an assumed volume for each oxide, which the added thickness mostly repeats.", "note": "This is one small glass. Its step scatters from glass to glass by 0.6 to 1.2 V, depending on the layer, so only the mean of many is a prediction. A state's shares are as our DFT code divides it among the atoms, and another division would give other shares.", "caution": "Some of these results are doubtful; see the notes after them.", "zero_of_the_shifts": "The blank only adds HfO₂ to HfO₂, which should shift nothing, yet its vacuum step lies 0.26 ± 0.05 V from that of the stack with no layer, for an unknown cause. So the zero of these shifts is unsure by about that much, and those from the blank were mostly more negative than the measured ones. This layer's mean shift is negative from the blank and positive from the stack with no layer, so the calculation doesn't show which way it moves a threshold.", "threshold_shift_of_all_cells_V": {"mean": -0.128, "standard_error": 0.075, "cells": 126, "mean_from_the_stack_with_no_layer": 0.147}, "r2SCAN": {"vacuum_step_hafnia_less_silica_eV": -1.022, "slab_gap_eV": 3.418, "highest_filled_state_shares": {"O": 0.53, "Si": 0.0, "Hf": 0.02, "Ge": 0.45, "Pm": 0.0}, "lowest_empty_state_shares": {"O": 0.59, "Si": 0.08, "Hf": 0.11, "Ge": 0.21, "Pm": 0.01}, "threshold_shift_V": -0.819, "largest_force_left_eV_per_angstrom": 0.935, "dopants": {"Ge": {"effective_coordination_number": 3.91, "oxygen_bond_angstrom": 1.805, "share_of_its_oxygens_on_Si": 0.55, "share_of_its_oxygens_on_Hf": 0.3}, "Pm": {"effective_coordination_number": 5.83, "oxygen_bond_angstrom": 2.379, "share_of_its_oxygens_on_Si": 0.0, "share_of_its_oxygens_on_Hf": 0.87}}, "Si_O_Si_bridges": 40, "oxygens_on_one_Si": 16, "O_O_bonds": 1}, "structure_from_the_learned_potentials": {"cell_angstrom": [10.5, 10.5, 29.0], "elements": "O Si O Si O O Si Si O Si O Si O O O O Si O O O O Si Si O O O Si O O O O O Si O O O O Si O O O O Si O O Si Si Si O O O Si O O Si O O O O O O Si Si O O O O O Si Si Si Si O Hf O O Hf O O O Hf Hf O O O Hf O Hf O Hf O O Hf O O O O Hf O O O O O Hf Hf O O Hf Hf O O Hf Hf O Hf O O Hf O O O O O O O O Hf O Hf O Hf O O O O O O Hf O O O Hf Hf Hf O O O Ge Pm O O Ge Ge Pm O O Ge O O Ge O O O O O Ge O", "tags": "00111000011111000101011110011001010101110110101111110011011000000000001111222222211212111121222212111111212122222222212111122221112212121111211111111111111111111111111", "positions_angstrom": [[10.264, 2.8, 5.314], [2.263, 7.018, 6.859], [4.606, 9.29, 13.132], [0.104, 10.304, 14.97], [0.61, 7.296, 10.496], [3.798, 2.827, 8.104], [10.419, 5.594, 7.354], [8.931, 3.667, 5.823], [3.517, 6.931, 5.856], [5.996, 9.842, 12.492], [4.77, 1.444, 10.047], [3.491, 2.315, 9.613], [8.838, 1.575, 12.108], [3.069, 6.854, 11.052], [2.628, 7.058, 8.439], [5.298, 7.05, 7.68], [6.586, 6.3, 8.272], [0.09, 0.093, 13.402], [7.691, 7.498, 8.337], [8.637, 6.0, 10.315], [1.378, 5.684, 6.676], [10.414, 1.107, 12.139], [5.893, 1.755, 14.426], [9.379, 2.582, 9.874], [0.297, 0.237, 10.848], [4.754, 1.205, 6.162], [3.985, 2.627, 6.499], [7.264, 1.274, 9.92], [10.135, 5.839, 15.823], [5.816, 10.239, 8.133], [1.142, 0.468, 5.944], [6.244, 0.803, 13.154], [9.658, 3.0, 8.384], [1.71, 5.201, 12.554], [2.437, 2.69, 5.951], [5.864, 3.306, 13.923], [10.167, 6.987, 8.131], [7.253, 5.314, 10.836], [3.145, 3.443, 10.768], [9.297, 3.346, 14.839], [7.506, 3.908, 5.037], [2.457, 9.198, 10.255], [5.926, 0.398, 9.652], [3.308, 9.922, 7.254], [6.99, 1.645, 15.619], [5.055, 7.336, 6.092], [1.488, 10.428, 9.805], [9.068, 7.206, 9.282], [6.2, 5.548, 9.649], [7.436, 3.733, 11.207], [4.514, 1.391, 15.171], [4.099, 8.382, 14.366], [1.452, 8.335, 6.351], [1.031, 9.946, 8.351], [2.181, 7.628, 9.929], [2.261, 1.31, 9.665], [5.306, 8.948, 5.869], [9.967, 8.255, 10.234], [6.574, 6.208, 12.01], [5.923, 6.235, 5.227], [10.247, 4.506, 8.536], [1.723, 9.815, 6.929], [6.281, 4.722, 5.798], [6.855, 5.044, 7.287], [4.933, 3.802, 5.87], [8.547, 2.899, 7.206], [9.44, 5.187, 6.133], [0.447, 2.175, 7.799], [0.943, 2.064, 6.23], [4.836, 10.209, 6.827], [2.946, 6.283, 12.55], [8.126, 2.294, 10.826], [5.525, 7.366, 14.624], [0.744, 9.115, 18.772], [0.642, 6.278, 23.9], [0.637, 8.719, 23.961], [9.392, 2.331, 23.539], [2.388, 6.327, 21.941], [4.138, 6.276, 23.898], [2.389, 1.079, 21.957], [2.388, 7.573, 23.53], [4.18, 3.839, 18.589], [9.298, 0.473, 15.665], [9.389, 9.052, 22.148], [7.555, 10.498, 20.176], [5.891, 2.331, 23.539], [4.097, 10.414, 20.286], [5.878, 1.281, 19.808], [2.383, 7.895, 18.355], [2.381, 6.431, 19.841], [5.886, 6.331, 21.94], [9.891, 7.759, 17.919], [0.641, 4.914, 22.423], [2.389, 3.797, 22.142], [7.64, 8.72, 23.963], [0.64, 3.476, 23.958], [0.64, 2.34, 19.53], [9.389, 7.575, 23.532], [5.481, 0.002, 18.181], [2.608, 5.128, 18.241], [9.23, 5.14, 18.373], [5.846, 5.253, 18.268], [8.931, 2.594, 17.529], [7.568, 3.939, 18.552], [4.139, 10.166, 22.439], [0.684, 5.207, 20.179], [9.392, 6.327, 21.944], [5.996, 6.304, 16.465], [7.641, 10.167, 22.442], [5.891, 3.802, 22.144], [7.641, 1.034, 23.916], [2.39, 2.329, 23.539], [0.639, 10.166, 22.44], [9.393, 3.797, 22.14], [7.643, 4.914, 22.421], [0.643, 1.032, 23.916], [4.138, 8.718, 23.96], [9.403, 1.228, 19.86], [4.141, 1.032, 23.915], [4.291, 5.435, 12.924], [7.796, 2.48, 19.924], [2.917, 2.37, 17.692], [2.453, 10.385, 18.252], [5.891, 9.056, 22.152], [7.643, 3.476, 23.954], [5.89, 1.083, 21.957], [5.889, 7.574, 23.53], [7.653, 7.634, 19.621], [9.405, 6.496, 19.841], [0.567, 7.724, 20.161], [4.139, 4.913, 22.422], [2.388, 9.052, 22.148], [7.423, 4.807, 16.33], [9.39, 1.078, 21.958], [5.885, 2.722, 18.285], [7.638, 6.279, 23.894], [4.058, 2.478, 20.072], [2.407, 1.306, 19.837], [0.762, 10.434, 20.339], [4.173, 5.148, 20.253], [4.139, 3.474, 23.955], [3.183, 0.692, 16.394], [4.081, 9.027, 18.707], [5.915, 6.575, 19.89], [7.543, 5.159, 20.279], [4.583, 5.011, 15.765], [9.644, 10.392, 18.38], [9.573, 7.475, 16.216], [7.56, 9.334, 17.992], [10.47, 8.708, 15.352], [1.425, 0.488, 15.615], [6.912, 7.156, 13.381], [2.185, 3.517, 12.252], [0.674, 3.979, 17.898], [3.762, 9.198, 15.724], [5.939, 9.799, 10.881], [8.637, 2.057, 15.89], [5.507, 7.733, 17.854], [0.839, 2.434, 12.298], [8.726, 4.972, 15.165], [3.054, 3.166, 13.772], [4.217, 7.694, 20.16], [7.204, 8.822, 13.004], [8.246, 6.179, 13.986], [2.917, 7.428, 13.756], [4.398, 4.234, 14.184], [7.798, 7.579, 16.236]]}, "structure_after_r2SCAN": {"cell_angstrom": [10.5, 10.5, 29.0], "elements": "O Si O Si O O Si Si O Si O Si O O O O Si O O O O Si Si O O O Si O O O O O Si O O O O Si O O O O Si O O Si Si Si O O O Si O O Si O O O O O O Si Si O O O O O Si Si Si Si O Hf O O Hf O O O Hf Hf O O O Hf O Hf O Hf O O Hf O O O O Hf O O O O O Hf Hf O O Hf Hf O O Hf Hf O Hf O O Hf O O O O O O O O Hf O Hf O Hf O O O O O O Hf O O O Hf Hf Hf O O O Ge Pm O O Ge Ge Pm O O Ge O O Ge O O O O O Ge O", "tags": "00111000011111000101011110011001010101110110101111110011011000000000001111222222211212111121222212111111212122222222212111122221112212121111211111111111111111111111111", "positions_angstrom": [[10.264, 2.8, 5.314], [2.263, 7.018, 6.859], [4.753, 8.958, 13.064], [0.246, 9.712, 14.717], [0.583, 7.183, 10.5], [3.798, 2.827, 8.104], [10.419, 5.594, 7.354], [8.931, 3.667, 5.823], [3.517, 6.931, 5.856], [6.043, 9.554, 12.29], [4.903, 1.498, 10.026], [3.548, 2.254, 9.606], [8.869, 1.484, 12.089], [3.04, 6.693, 11.024], [2.628, 7.058, 8.439], [5.298, 7.05, 7.68], [6.586, 6.3, 8.272], [0.067, -0.251, 13.194], [7.691, 7.498, 8.337], [8.643, 5.871, 10.214], [1.378, 5.684, 6.676], [10.402, 0.926, 12.111], [6.106, 1.429, 14.154], [9.388, 2.502, 9.839], [0.261, 0.207, 10.724], [4.754, 1.205, 6.162], [3.985, 2.627, 6.499], [7.368, 1.017, 9.931], [10.392, 5.176, 15.404], [5.816, 10.239, 8.133], [1.142, 0.468, 5.944], [6.336, 0.538, 12.821], [9.658, 3.0, 8.384], [1.76, 4.987, 12.554], [2.437, 2.69, 5.951], [5.991, 2.943, 13.584], [10.167, 6.987, 8.131], [7.284, 5.162, 10.796], [3.086, 3.345, 10.715], [10.078, 2.512, 15.053], [7.506, 3.908, 5.037], [2.41, 9.092, 10.292], [5.938, 0.324, 9.652], [3.308, 9.922, 7.254], [7.316, 1.299, 15.201], [5.055, 7.336, 6.092], [1.513, 10.353, 9.807], [9.052, 7.139, 9.279], [6.178, 5.647, 9.698], [7.358, 3.55, 10.965], [4.759, 0.979, 14.906], [4.422, 7.948, 14.282], [1.452, 8.335, 6.351], [1.031, 9.946, 8.351], [2.169, 7.529, 9.96], [2.413, 1.147, 9.654], [5.306, 8.948, 5.869], [9.99, 8.143, 10.279], [6.899, 5.773, 12.235], [5.923, 6.235, 5.227], [10.247, 4.506, 8.536], [1.723, 9.815, 6.929], [6.281, 4.722, 5.798], [6.855, 5.044, 7.287], [4.933, 3.802, 5.87], [8.547, 2.899, 7.206], [9.44, 5.187, 6.133], [0.447, 2.175, 7.799], [0.943, 2.064, 6.23], [4.836, 10.209, 6.827], [3.051, 5.999, 12.48], [8.146, 2.139, 10.79], [5.854, 7.026, 14.439], [0.939, 8.427, 18.266], [0.852, 5.641, 23.425], [0.846, 8.083, 23.486], [9.601, 1.695, 23.064], [2.597, 5.69, 21.466], [4.347, 5.64, 23.423], [2.598, 0.443, 21.482], [2.597, 6.936, 23.055], [4.358, 3.244, 18.146], [9.397, -0.302, 15.503], [9.598, 8.415, 21.673], [7.787, 9.86, 19.769], [6.1, 1.695, 23.064], [4.306, 9.774, 19.817], [6.098, 0.658, 19.34], [2.615, 7.266, 17.881], [2.577, 5.8, 19.348], [6.095, 5.694, 21.465], [10.09, 7.039, 17.494], [0.851, 4.278, 21.948], [2.598, 3.161, 21.667], [7.849, 8.083, 23.488], [0.849, 2.84, 23.483], [0.844, 1.727, 19.019], [9.598, 6.939, 23.056], [5.842, -0.658, 17.792], [2.728, 4.466, 17.798], [9.507, 4.376, 17.99], [6.063, 4.619, 17.882], [9.064, 1.753, 17.384], [7.765, 3.296, 18.122], [4.348, 9.53, 21.964], [0.898, 4.587, 19.784], [9.601, 5.691, 21.469], [6.392, 5.671, 16.129], [7.85, 9.531, 21.966], [6.1, 3.166, 21.669], [7.85, 0.398, 23.441], [2.599, 1.693, 23.064], [0.848, 9.53, 21.965], [9.602, 3.161, 21.665], [7.852, 4.277, 21.946], [0.852, 0.396, 23.441], [4.347, 8.081, 23.484], [9.583, 0.63, 19.349], [4.35, 0.395, 23.44], [4.375, 5.063, 12.62], [7.912, 1.853, 19.572], [3.046, 1.814, 17.254], [2.669, 9.792, 17.792], [6.1, 8.419, 21.677], [7.852, 2.84, 23.479], [6.099, 0.447, 21.482], [6.098, 6.937, 23.055], [7.901, 6.995, 19.301], [9.67, 5.834, 19.334], [0.812, 7.096, 19.714], [4.348, 4.277, 21.948], [2.598, 8.416, 21.673], [7.752, 4.228, 15.924], [9.6, 0.442, 21.483], [6.054, 2.108, 17.844], [7.847, 5.643, 23.419], [4.234, 1.847, 19.602], [2.564, 0.694, 19.359], [0.993, 9.795, 19.867], [4.362, 4.521, 19.803], [4.348, 2.838, 23.48], [3.338, 0.22, 16.006], [4.328, 8.409, 18.187], [6.128, 5.982, 19.434], [7.75, 4.522, 19.827], [4.778, 4.59, 15.474], [9.825, 9.687, 18.004], [9.75, 6.787, 15.639], [7.828, 8.61, 17.725], [10.828, 8.151, 15.116], [1.591, -0.05, 15.228], [7.386, 7.067, 13.319], [2.189, 3.305, 12.244], [0.825, 3.32, 17.28], [4.09, 8.716, 15.675], [5.778, 9.586, 10.69], [8.962, 1.366, 15.669], [5.826, 7.108, 17.553], [0.864, 2.212, 12.319], [9.119, 4.197, 14.371], [3.141, 2.863, 13.658], [4.402, 7.069, 19.69], [7.356, 8.639, 12.598], [8.981, 6.599, 13.787], [3.172, 7.049, 13.734], [4.57, 3.883, 13.902], [7.99, 7.005, 16.048]]}, "notes_on_the_results": {"known_limit": "Where our DFT code holds a lanthanide's 4f shell in the core, it uses pslibrary's PAW files with an added f projector. That projector was set by agreement with VASP, so a repeat in VASP isn't wholly independent. "}, "run_times": ["melt and quench of 2 cells with the learned potential PET-MAD, 64 runs (167 atoms): 2,065 to 4,726 s each on 4 vCPUs (AMD EPYC, Intel Xeon).", "r²SCAN relaxation in our DFT code, 127 runs (167 atoms): 105 to 1,175 s each on 16 vCPUs (AMD EPYC, Intel Xeon).", "HSE06 single point in our DFT code, 4 runs (167 atoms): 451 to 855 s each on 16 vCPUs (AMD EPYC)."]}